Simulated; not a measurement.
{"formula": "Sr2MgBi2", "space_group": "Cmc2_1", "property": "Pockels effect", "method": {"name": "r²SCAN perturbation theory for χ⁽²⁾, the Raman tensors and the Born charges, and r²SCAN+rVV10 finite displacements for the vibrations at Γ, in a clamped cell at 0 K and at low optical frequency", "program": "The DFT code, with our own scripts for combining those by Veithen, Gonze and Ghosez's formula", "known_error": "In our tests on three crystals whose gaps in r²SCAN are under 1.5 eV, CdSe's r was 0.9 times the measured one, GaAs's 1.4 times, and CuCl's had the wrong sign."}, "notes": ["r is in Voigt's notation, with x, y and z along a, b and c. Symmetry gives the entries that aren't listed, and all change sign in the inverted crystal.", "Each largest value is over all polarisations of the light and directions of the field. The field's sense, which isn't given, is the one that makes r positive, and its parts' signs follow that.", "A field E changes the refractive index n by −n³rE/2.", "If spin–orbit coupling, which this response leaves out, makes the real gap narrower than r²SCAN's is without it, the electrons' response is probably larger, and if it closes or inverts the gap these values don't hold.", "The tests that give the known error had no compound of Bi.", "The remaining notes are on the crystal's structure and ground state.", "The ground state's two gaps alone don't show whether spin–orbit coupling has inverted the bands.", "Without spin–orbit coupling, the gap in r²SCAN+rVV10 of a compound of Pb, Bi or Po can be far wider than the real one, as it is in PbTe and Bi₂Te₃.", "With spin–orbit coupling a gap in r²SCAN+rVV10 is usually too narrow, unless the bands are inverted, so it needn't be nearer the real one than the gap without."], "values": {"largest_r_pm_per_V": 2.03, "largest_n3r_pm_per_V": 62.4, "largest_n3r_over_the_permittivity_along_the_field_pm_per_V": 3.85, "of_the_largest_r": {"light_polarised": "along b", "field": "along c", "electrons_part_pm_per_V": 0.88, "ions_part_pm_per_V": 1.15, "clamped_permittivity_along_the_field": 16.2, "vibrations_that_give_most": [{"frequency_cm-1": 81, "part_pm_per_V": 1.02, "kinetic_energy": "81% on Bi and 17% on Sr"}, {"frequency_cm-1": 155, "part_pm_per_V": 0.53, "kinetic_energy": "90% on Mg"}, {"frequency_cm-1": 113, "part_pm_per_V": -0.49, "kinetic_energy": "76% on Sr and 22% on Bi"}]}, "r_pm_per_V": {"r23": 2.03, "r42": 1.17, "r33": 0.66, "r13": 0.6, "r51": -0.25}, "electrons_parts_pm_per_V": {"r23": 0.88, "r42": 0.87, "r33": 1.04, "r13": -0.27, "r51": -0.28}, "ions_parts_pm_per_V": {"r23": 1.15, "r42": 0.29, "r33": -0.39, "r13": 0.87, "r51": 0.02}, "refractive_indices_for_light_polarised": {"along a": 3.181, "along b": 3.136, "along c": 3.141}}, "structure": {"cell": {"a": 4.862, "b": 18.159, "c": 7.985}, "sites": [["Sr", "4a", 0, 0.0268, 0], ["Sr", "4a", 0, 0.2021, 0.3256], ["Mg", "4a", 0, 0.4047, 0.158], ["Bi", "4a", 0, 0.1725, 0.7499], ["Bi", "4a", 0, 0.4345, 0.7861]], "relaxed_in": "r²SCAN+rVV10", "starting_structure": "a calculated one from the Open Quantum Materials Database"}, "ground_state": {"method": "r²SCAN+rVV10", "program": "dft", "energy_above_hull_meV_per_atom": 0, "magnetic_order": "none"}, "notes_on_the_results": {"notes": ["The electrons' response keeps r²SCAN's own gap, which is about 1.0 eV on its k-mesh, though a mesh can miss the band edges. The cell is clamped, as above its acoustic resonances, so the part that a piezoelectric strain adds is left out.", "The product n³r is largest for about the same light and field as r.", "The ratio of n³r to the clamped permittivity along the field is largest for about the same light and field as r."]}, "run_times": {"this_property": ["r²SCAN DFPT Raman tensors and χ⁽²⁾ with their ground state (10 atoms, 75 k-points, 1,352-point k-mesh for the density and further k-points of its own for the field's response): 18 min on 16 vCPUs (Intel Xeon).", "r²SCAN+rVV10 finite-difference Γ-point phonons with their ground state (10 atoms, 60 k-points): 1.9 min on 16 vCPUs (AMD EPYC).", "r²SCAN DFPT permittivity and Born charges with their ground state (10 atoms, 60 k-points, 405-point k-mesh for the density and further k-points of its own for the field's response): 2.3 min on 16 vCPUs (AMD EPYC).", "Together these used 5.8 vCPU-hours."]}}